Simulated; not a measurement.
{"formula": "RbAcSeS", "space_group": "R3m", "property": "spin–orbit splittings at the band edges", "method": {"name": "r²SCAN with spin–orbit coupling", "program": "dft", "known_error": "In our tests on 11 semiconductors with no atom heavier than tellurium, r²SCAN's split-off energies were typically 5% under the measured ones (in Carrier and Wei, arXiv:cond-mat/0403409), while its gaps are usually too narrow, and its spin splittings have had only one test against measurement (Sakano et al., arXiv:1205.3005)."}, "notes": ["The bands, and so the gap, were made self-consistent with spin–orbit coupling, with no atom moved.", "Coordinates of k are in the reciprocal axes of the conventional cell.", "The remaining notes are on the crystal's structure and ground state.", "The gap in r²SCAN+rVV10 is typically 20 to 30% too narrow, by our tests.", "With spin–orbit coupling a gap in r²SCAN+rVV10 is usually too narrow, so it needn't be nearer the real one than the gap without."], "values": {"r²SCAN_gap_without_the_coupling_eV": 3.16, "r²SCAN_gap_with_the_coupling_eV": 3.05, "valence_top_at": "zone-boundary point k = (0, 0, 1.5)", "conduction_bottom_at": "zone-boundary point k = (0, 0.5, 1)", "valence_spin_splitting_meV": 0, "valence_spin_splitting_coefficient_α_eV_Å": "under 0.05", "conduction_spin_splitting_meV": 0, "conduction_spin_splitting_coefficient_α_eV_Å": "under 0.05"}, "structure": {"cell": {"a": 4.463, "c": 23.977}, "sites": [["Rb", "3a", 0, 0, 0], ["Ac", "3a", 0, 0, 0.165], ["Se", "3a", 0, 0, 0.5716], ["S", "3a", 0, 0, 0.7668]], "relaxed_in": "r²SCAN+rVV10", "starting_structure": "a calculated one from the Alexandria database"}, "ground_state": {"method": "r²SCAN+rVV10", "program": "dft", "energy_above_hull_meV_per_atom": 40, "magnetic_order": "none"}, "notes_on_the_results": {"notes": ["Without the coupling, neither edge is a threefold level that lies clear of the other bands, so no split-off energy is given.", "Spins at the valence edge: the band's two branches lie within 1 meV of each other. Near the zone-boundary point k = (0, 0, 1.5) they have no splitting that is linear in k, or one with a coefficient under 0.05 eV Å.", "Spins at the conduction edge: the band's two branches lie within 1 meV of each other. Near the zone-boundary point k = (0, 0.5, 1) they have no splitting that is linear in k, or one with a coefficient under 0.05 eV Å. The fit gives about 0.049, which is too small to be resolved here."]}, "run_times": {"this_property": ["r²SCAN single point, 2 runs (4 atoms): 6 s (64 k-points) and 19 s (338 k-points) on 4 vCPUs (Intel Xeon).", "r²SCAN single point with band energies, 2 runs (4 atoms, 64 k-points): 10 s (bands at 8 k-points) and 19 s (bands at 51 k-points) on 4 vCPUs (Intel Xeon).", "r²SCAN+SOC single point with band energies (4 atoms, 64 k-points, with a search for the band edges over many further k-points): 34 s on 16 vCPUs (AMD EPYC).", "Together these used 13 vCPU-minutes."]}}